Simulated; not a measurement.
{"formula": "C4H18N2O9P2Zn", "space_group": "P-1", "property": "effective masses", "method": {"name": "r²SCAN+rVV10 without spin–orbit coupling or phonons, as the bare bands' conductivity masses, averaged over each edge's carriers at 300 K", "program": "The DFT code and BoltzTraP2 26.3.1", "known_error": "We have no test on bands as narrow as its holes', whose masses depend strongly on the functional, and whose real carriers often hop as small polarons, while in our tests the electrons' masses of 12 semiconductors were 8% off HSE06's."}, "notes": ["A carrier's mass is the harmonic mean over directions.", "The distance to the next band is the least at one k-point, among the states within 0.1 eV of the edge.", "A density-of-states mass gives the effective density of states at 300 K, and can lie under the conductivity mass where a band isn't parabolic.", "Values are capped at 50 mₑ. A heavier mass is only rough, and the interpolation's noise can make it far too light.", "Coordinates of k are in the reciprocal axes of the conventional cell.", "The remaining notes are on the crystal's structure and ground state.", "The gap in r²SCAN+rVV10 is typically 20 to 30% too narrow, by our tests."], "structure": {"cell": {"a": 8.089, "b": 8.67, "c": 8.737, "alpha": 88.09, "beta": 90.31, "gamma": 90.31}, "sites": [["N", "2i", 0.0309, 0.3049, 0.0979], ["N", "2i", 0.4486, 0.8714, 0.672], ["H", "2i", 0.0343, 0.2811, 0.2148], ["H", "2i", 0.0577, 0.0472, 0.6309], ["H", "2i", 0.0553, 0.4828, 0.8335], ["H", "2i", 0.0759, 0.7417, 0.95], ["H", "2i", 0.1534, 0.5177, 0.1032], ["H", "2i", 0.1246, 0.8324, 0.1912], ["H", "2i", 0.165, 0.1068, 0.0454], ["H", "2i", 0.1696, 0.2562, 0.9006], ["H", "2i", 0.2873, 0.2774, 0.0713], ["H", "2i", 0.2874, 0.7649, 0.1258], ["H", "2i", 0.3222, 0.8622, 0.6449], ["H", "2i", 0.3321, 0.0504, 0.4329], ["H", "2i", 0.3879, 0.6008, 0.9658], ["H", "2i", 0.4004, 0.9119, 0.9021], ["H", "2i", 0.4018, 0.0811, 0.7806], ["H", "2i", 0.4085, 0.0082, 0.1673], ["H", "2i", 0.4624, 0.1667, 0.5458], ["H", "2i", 0.4922, 0.7606, 0.6979], ["Zn", "2i", 0.258, 0.4562, 0.4679], ["C", "2i", 0.0286, 0.4761, 0.08], ["C", "2i", 0.1736, 0.2311, 0.0235], ["C", "2i", 0.4618, 0.9709, 0.8061], ["C", "2i", 0.4604, 0.0725, 0.4659], ["P", "2i", 0.0652, 0.7659, 0.5046], ["P", "2i", 0.4602, 0.4654, 0.7715], ["O", "2i", 0.0102, 0.155, 0.6461], ["O", "2i", 0.0681, 0.3318, 0.4135], ["O", "2i", 0.124, 0.89, 0.6131], ["O", "2i", 0.2109, 0.6725, 0.4505], ["O", "2i", 0.1912, 0.8298, 0.0984], ["O", "2i", 0.3542, 0.3808, 0.6565], ["O", "2i", 0.3382, 0.5717, 0.8628], ["O", "2i", 0.4161, 0.4196, 0.305], ["O", "2i", 0.4555, 0.6478, 0.1174]], "relaxed_in": "r²SCAN+rVV10", "starting_structure": "a measured one from the Crystallography Open Database"}, "values": {"electron_mass_mₑ": 1.0, "electron_masses_by_direction_mₑ": {"at 20° from the normal to the bc plane": 0.89, "at 26° from b": 0.95, "at 21° from the normal to the ab plane": 1.3}, "electron_density_of_states_mass_mₑ": 1.0, "effective_density_of_conduction_states_at_300_K_per_cm3": 2.5e+19, "conduction_bottom_at": "Γ", "distance_to_the_next_conduction_band_eV": 0.92, "hole_mass_mₑ": "over 50", "hole_masses_by_direction_mₑ": {"at 2° from a": 38, "at 6° from c": "over 50", "at 6° from the normal to the ac plane": "over 50"}, "hole_density_of_states_mass_mₑ": 18, "effective_density_of_valence_states_at_300_K_per_cm3": 1.9e+21, "valence_top_at": "near k = (0.04, 0.42, −0.29)", "distance_to_the_next_valence_band_eV": 0.11}, "ground_state": {"method": "r²SCAN+rVV10", "program": "dft", "energy_above_hull_meV_per_atom": 63, "magnetic_order": "none"}, "notes_on_the_results": {"notes": ["The valence band comes within 0.02 eV of its top at Γ too.", "Holes, whose edge lies at a point near k = (0.04, 0.42, −0.29): 38.4 mₑ at 2° from a, 200 at 6° from c and 380 at 6° from the normal to the ac plane, with a harmonic mean of 89. Their band comes within 0.02 eV of that edge at Γ, where the gap counts as direct. Their density-of-states mass, with all bands and valleys, is 17.7 mₑ. At the edge's own wavevector, the next band lies 0.19 eV lower. Among the states within 0.1 eV of the edge, that vertical distance falls to about 0.11 eV."]}, "run_times": {"this_property": ["r²SCAN+rVV10 single point with band energies, 6 runs (72 atoms, 16 k-points): from 12 s (bands at 1 k-point) to 80 s (bands at 320 k-points) on 16 vCPUs (AMD EPYC), summing to 4.9 min.", "BoltzTraP2, band interpolation and Boltzmann transport (72 atoms, 7 bands, 550 irreducible k-points): 3 s on 4 vCPUs (AMD EPYC).", "Together these used 79 vCPU-minutes."]}}